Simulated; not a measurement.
{"formula": "Be(IO3)2", "space_group": "C2/c", "property": "refractive index and optical absorption", "method": {"name": "r²SCAN+rVV10 by independent particles, moved to HSE06's gap, without excitons, local fields, phonons or spin–orbit coupling", "program": "dft", "known_error": "In our tests on 54 crystals with direct gaps over 1.2 eV, it missed the refractive index measured below the gap by 3% on average, while Abbe numbers were about a quarter too high, and absorption near the edge was often only half the measured."}, "notes": ["Local fields would lower the index and the absorption most for light polarised perpendicular to its chains. If p, d or f levels of I form a band edge, spin–orbit coupling mixes them, which can brighten a weak or forbidden transition, though not one that parity forbids, and can shrink the spread between polarisations.", "Coordinates of k are in the reciprocal axes of the conventional cell.", "The remaining notes are on the crystal's structure and ground state.", "The gap in r²SCAN+rVV10 is typically 20 to 30% too narrow, by our tests."], "structure": {"cell": {"a": 8.868, "b": 13.94, "c": 4.609, "beta": 111.81}, "sites": [["Be", "4e", 0, 0.1944, 0.25], ["I", "8f", 0.1909, 0.382, 0.2235], ["O", "8f", 0.094, 0.1256, 0.5455], ["O", "8f", 0.1335, 0.2564, 0.1643], ["O", "8f", 0.1228, 0.4123, 0.5399]], "relaxed_in": "r²SCAN+rVV10", "starting_structure": "a calculated one from the Alexandria database"}, "values": {"refractive_index_at_long_wavelengths": 1.92, "electronic_permittivity": 3.67, "refractive_index_at_589_nm": 1.96, "refractive_index_at_589_nm_by_polarisation": {"at 9° from c": 1.88, "along b": 1.93, "nearly perpendicular to the bc plane": 2.06}, "birefringence_at_long_wavelengths": 0.166, "birefringence_at_589_nm": 0.179, "abbe_number": 29, "onset_of_direct_absorption_at_1_per_μm_eV": 4.95, "onset_above_band_gap_eV": 0.0, "onset_of_direct_absorption_at_10_per_μm_eV": 5.43, "direct_absorption_at_589_nm_per_μm": 0, "efficiency_of_an_ideal_solar_cell_0.5_μm_thick_by_direct_absorption_percent": 0.0}, "ground_state": {"method": "r²SCAN+rVV10", "program": "dft", "energy_above_hull_meV_per_atom": 15, "magnetic_order": "none"}, "notes_on_the_results": {"notes": ["Every transition is moved up by 0.97 eV, which makes the least direct gap 4.95 eV, as in HSE06. That is also its band gap.", "The transition across r²SCAN+rVV10's least direct gap, at the zone-boundary point k = (0.5, 0.5, −0.5), is weak: its Kane energy 2|p|²/m is 0.75 eV, as a mean over polarisations. The first transition at that point whose mean Kane energy is 1 eV or more lies 0.54 eV higher.", "Some polarisation reaches 1 per μm at 4.95 eV, and at 5.12 eV all of them do, a spread of 0.17 eV. The first polarisation lies at 26° from c and the last at 37° from a, 78° apart.", "Up to 12 eV, the mean ε₂, smoothed by 0.1 eV, has peaks of 5.6 at 6.9 eV and 4.1 at 8.6 eV.", "The onsets share the error of HSE06's gap. In our tests on crystals other than halides to which it gave 4 to 6 eV, HSE06 missed 14 measured band gaps by 0.4 eV on average, nearly always too narrow, and 28 edges of absorption by as much, either way."]}, "run_times": {"this_property": ["HSE06 single point with band energies (18 atoms, 24 k-points, bands at 5 k-points): 25 s on 16 vCPUs (Intel Xeon).", "r²SCAN+rVV10 single point with independent-particle optics (18 atoms, 60 k-points, 128 bands, k·p interpolation between the k-points): 1.8 min on 4 vCPUs (Intel Xeon).", "r²SCAN+rVV10 single point with independent-particle optics (18 atoms, 60 k-points, 1 k-point for the optics, 32 empty bands): 2.8 min on 4 vCPUs (Intel Xeon).", "Together these used 25 vCPU-minutes."]}}